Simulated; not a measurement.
{"formula": "PdCrTiO6", "space_group": "P4_2nm", "property": "refractive index and optical absorption", "method": {"name": "r²SCAN by independent particles, moved to HSE06's gap, without excitons, local fields, phonons or spin–orbit coupling", "program": "dft", "known_error": "We have no test on magnets, and in our tests on 54 other crystals with direct gaps over 1.2 eV, it missed the refractive index measured below the gap by 3% on average."}, "notes": ["HSE06 can hold up moments and open a false gap in a compound that is really a metal, as many with one d electron or a mixed valence are.", "The onsets share the error of HSE06's gap. In our tests on 44 magnetic insulators of 3d metals, HSE06 missed the measured gap, mostly an edge of absorption, by 0.7 eV on average, and was usually too wide.", "The remaining notes are on the crystal's structure and ground state.", "r²SCAN can choose the wrong magnetic order, or give one to a crystal that really has none."], "caution": "Some of these results are doubtful; see the notes after them.", "values": {"refractive_index_at_long_wavelengths": 2.98, "electronic_permittivity": 8.85, "refractive_index_at_589_nm": 3.37, "refractive_index_at_589_nm_by_polarisation": {"across c": 3.25, "along c": 3.67}, "birefringence_at_long_wavelengths": 0.188, "birefringence_at_589_nm": 0.501, "abbe_number": null, "onset_of_direct_absorption_at_1_per_μm_eV": 1.96, "onset_above_band_gap_eV": 0.01, "onset_of_direct_absorption_at_10_per_μm_eV": 2.0, "direct_absorption_at_589_nm_per_μm": 13, "efficiency_of_an_ideal_solar_cell_0.5_μm_thick_by_direct_absorption_percent": 23.7}, "structure": {"cell": {"a": 4.522, "c": 8.94}, "sites": [["Pd", "2a", 0, 0, 0], ["Cr", "2a", 0, 0, 0.3352], ["Ti", "2a", 0, 0, 0.6659], ["O", "4c", 0.1907, 0.1907, 0.4995], ["O", "4c", 0.1941, 0.1941, 0.1744], ["O", "4c", 0.2046, 0.2046, 0.829]], "relaxed_in": "r²SCAN", "starting_structure": "a calculated one from the Alexandria database"}, "ground_state": {"method": "r²SCAN", "program": "dft", "energy_above_hull_meV_per_atom": 44, "magnetic_order": "antiferromagnetic"}, "notes_on_the_results": {"notes": ["Every transition is moved up by 1.65 eV, which makes the least direct gap 1.96 eV, as in HSE06. That is also its band gap, to within 0.02 eV.", "The transition across r²SCAN's least direct gap is weak: its Kane energy 2|p|²/m is 0.11 eV, as a mean over polarisations (0.17 across c and 0.00 along c). No transition at that point up to 3.0 eV higher has a mean Kane energy of 1 eV. But absorption is strong just above that gap, so the transition across the least direct gap doesn't describe the edge.", "Some polarisation reaches 1 per μm at 1.96 eV, and at 2.04 eV all of them do, a spread of 0.08 eV. By axis, it is first reached at 1.96 eV across c and 2.01 eV along c.", "Up to 9 eV, the mean ε₂, smoothed, has peaks of 4.5 at 2.5 eV, 9.2 at 3.4 eV and 10 at 6.6 eV.", "Light of 589 nm lies above the direct gap, so the index there is the real part of a complex one, which we haven't tested and which can change fast with the wavelength. The mean index doesn't rise from 656 nm to 486, where it is 3.56 and 3.13, so it has no Abbe number.", "Sunlight (AM1.5G) offers 15.7 mA/cm² above the band gap of 1.95 eV, of which a film 500 nm thick on a mirror, with no reflection at its front, absorbs 15.6. With only the radiative loss of a perfect absorber with that gap, a film's efficiency would be 23.7%. That is as uncertain as the absorption near the edge.", "The shift exceeds the gap that it corrects, so the strength of the absorption near the edge is uncertain. Where that absorption is strong, the index is uncertain too, even at long wavelengths. In a magnet one shift for all transitions is crude, and those within an ion's own shell, which colour many such crystals, are missing. Its magnetic order, with its orbitals, has less symmetry than the given structure, and so adds to any difference between polarisations. Domains, or warmth, would average that part out.", "The order of its spins splits polarisations that the given structure makes alike, so the spread of the onsets is unsure, and the birefringence may owe something to that order.", "The remaining notes are on the crystal's structure and ground state.", "In its magnetic order, a distortion strains the crystal by up to 0.4% and shifts atoms by up to 0.05 Å, which is averaged out in the structure that is given.", "Without a U, the gap in r²SCAN of a compound with moments on an open d shell can be several times too narrow."]}, "run_times": {"this_property": ["HSE06 single point with band energies (36 atoms, 20 k-points, bands at 8 k-points, spin-polarised): 5.4 min on 16 vCPUs (AMD EPYC).", "r²SCAN single point with independent-particle optics, 2 runs (36 atoms, 96 k-points, spin-polarised): 1.8 min (1 k-point for the optics, 101 empty bands) and 50 min (149 empty bands) on 16 vCPUs (AMD EPYC).", "Together these used 15 vCPU-hours."]}}